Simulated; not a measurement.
{"material": "amorphous Y₃₇Si₃₃Al₃₀ oxynitride with 15% N", "nominal_atomic_percent": {"Al": 11.77, "N": 9.11, "O": 51.65, "Si": 12.95, "Y": 14.52}, "how_its_cells_were_made": "The learned potential PET-MAD-S 1.6 cooled 6 melts of about 101 atoms (starting temperature 3700 to 4400 K) at 82 to 97 K/ps, with its pressure corrected to DFT's, to 45% of their starting temperature, and then to 300 K in a few ps. VASP, in r²SCAN+rVV10 without spin, then relaxed each glass's atoms and volume at 0 K. Springs kept the hot anions from pairing. So fast a quench leaves more disorder than a real glass has, and the composition may really crystallise or unmix.", "cell": "Number 2 of 6. One cell's values scatter about the glass's.", "atoms_in_the_cell": {"Al": 11, "N": 9, "O": 50, "Si": 13, "Y": 14}, "structure": {"method": "A learned potential's quench, last relaxed in r²SCAN+rVV10 by our DFT code.", "cubic_cell_side_angstrom": 10.667, "positions_angstrom": {"Al": [[0.48, 6.29, 0.49], [1.19, 5.28, 7.1], [9.67, 3.65, 10.41], [10.06, 9.28, 1.67], [9.75, 6.2, 8.46], [2.2, 7.44, 8.92], [9.32, 3.27, 6.7], [1.13, 2.57, 8.64], [6.38, 4.43, 6.06], [8.22, 0.71, 1.73], [6.92, 9.31, 0.68]], "N": [[10.01, 5.06, 6.86], [5.8, 5.74, 7.2], [1.51, 7.94, 4.89], [2.38, 1.22, 8.69], [4.3, 7.13, 5.24], [5.82, 4.1, 4.3], [0.53, 2.61, 10.37], [9.77, 5.45, 10.15], [5.73, 8.35, 7.28]], "O": [[4.67, 0.06, 8.32], [8.3, 2.82, 9.69], [10.38, 5.46, 4.06], [10.24, 2.26, 7.8], [5.51, 9.59, 1.75], [4.79, 4.96, 1.99], [2.18, 1.86, 5.67], [8.95, 0.8, 3.43], [3.49, 6.7, 8.0], [5.94, 9.08, 9.8], [2.16, 10.04, 6.75], [2.51, 9.16, 9.2], [4.47, 0.47, 5.55], [7.52, 3.2, 6.79], [3.87, 0.88, 0.28], [3.96, 2.09, 3.04], [0.79, 6.91, 7.92], [9.16, 7.38, 5.39], [7.21, 9.48, 4.39], [8.33, 9.56, 1.83], [2.3, 5.39, 5.8], [7.5, 0.42, 0.06], [2.44, 5.88, 3.42], [2.59, 8.73, 2.35], [7.06, 1.2, 5.01], [0.17, 10.09, 8.33], [7.43, 7.59, 0.41], [5.88, 4.84, 10.15], [0.6, 5.02, 1.69], [7.95, 5.18, 5.12], [6.67, 6.59, 3.12], [10.29, 7.6, 1.32], [6.77, 1.64, 2.23], [2.29, 10.48, 4.24], [9.44, 10.47, 5.73], [1.16, 1.35, 2.04], [9.33, 2.26, 1.43], [5.02, 2.38, 9.13], [7.2, 10.62, 7.93], [10.25, 0.0, 0.47], [4.76, 3.32, 6.56], [8.62, 7.44, 8.18], [1.89, 4.07, 8.13], [1.55, 3.48, 3.52], [1.9, 6.94, 10.5], [0.21, 9.64, 3.17], [3.43, 4.33, 10.62], [9.71, 2.83, 5.04], [4.58, 6.92, 0.08], [7.36, 4.39, 2.03]], "Si": [[4.7, 7.04, 6.89], [1.06, 5.0, 3.23], [0.07, 1.52, 0.89], [4.61, 5.37, 0.42], [9.43, 5.78, 5.38], [3.95, 1.14, 9.35], [8.21, 0.04, 4.71], [5.92, 9.64, 8.29], [1.67, 9.05, 3.62], [2.71, 6.74, 4.85], [6.1, 5.06, 2.97], [2.86, 0.39, 5.66], [1.78, 10.35, 8.33]], "Y": [[3.77, 8.88, 0.63], [5.31, 0.39, 3.35], [4.19, 4.4, 8.36], [6.7, 6.93, 9.11], [8.45, 6.42, 1.7], [0.47, 1.45, 4.16], [3.57, 3.51, 4.69], [10.56, 8.72, 6.41], [6.81, 7.53, 5.13], [5.94, 1.56, 6.89], [6.55, 2.7, 0.21], [7.89, 2.96, 3.8], [2.76, 2.7, 1.41], [9.01, 0.67, 9.01]]}}, "density": {"method": "The volume that VASP's r²SCAN+rVV10 gave after the learned potential's quench.", "known_error": "It was 4% from the measured density (root mean square) in 45 oxide glasses and dense films.", "g_per_cm3": 3.88}, "thermal_conductivity": {"method": "Calculated by the harmonic theory of Allen and Feldman, in r²SCAN+rVV10 without spin, by our plane-wave PAW DFT code. That relaxed the cell's atoms again at its volume, to 0.003 eV/Å, and found its force constants by perturbation theory, at 500 eV and Γ. They were interpolated to 4×4×4 wavevectors, with the long-ranged forces of the Born charges. A mode's diffusivity sums its couplings to the others by the heat flux, and we gave that sum's delta function a Gaussian's standard deviation of 1.4 meV, which is four spacings of the lower half of the modes. The modes have Bose–Einstein statistics, and the structure is frozen at every temperature. Anharmonicity, the long free paths of sound waves, any electrons' heat and a film's interfaces are left out.", "known_error": "It usually reads low, and it failed its check on films. For about 55 bulk oxide glasses at room temperature, it gave a median 0.8 of the measured value, and 0.65 to 1.1 for eight in ten. About a quarter of those were measured as diffusivities, which we multiplied by our own heat capacities. For 19 oxide and nitride films the median was 0.8 too, but that range was 0.5 to 1.6, and it predicted the changes between one laboratory's films no better than assuming none. In–Zn and In–Ga–Zn oxides read 0.45 to 0.75, and no oxide of Hf or Zr could be checked. Other temperatures are nearly unchecked, and the cold values can be much lower still, as Si₃N₄'s was at 100 K.", "at_300_k_w_per_m_k": 0.898, "along_x_y_and_z_at_300_k_w_per_m_k": [0.859, 0.899, 0.935], "by_temperature_w_per_m_k": {"100 K": 0.442, "150 K": 0.619, "200 K": 0.744, "250 K": 0.833, "300 K": 0.898, "400 K": 0.982, "500 K": 1.03, "600 K": 1.06}}, "dielectric_response": {"method": "Perturbation theory in r²SCAN+rVV10 by our DFT code, on a shifted 2×2×2 mesh, with the ions' part from the harmonic modes at Γ. One soft mode can dominate that part in a cell.", "known_error": "These weren't themselves checked against measurements. In 356 oxide cells both constants were a median 2% above those of a method in VASP, whose static constant erred by about 25% against measured oxides. That one was 1.6 to 1.8 times too high for five of nine films with much La or Zr, and only 0.4 to 0.6 of the four highest measured constants, those of Nb₂O₅, SrTa₂O₆, LaLuO₃ and a bismuth borate.", "electronic_dielectric_constant": 3.34, "static_dielectric_constant": 12.2, "mean_born_charges_e": {"Al": 2.69, "N": -2.29, "O": -2.03, "Si": 3.12, "Y": 3.71}}, "run_times": ["r²SCAN+rVV10 relaxation, perturbation theory with a field and Allen–Feldman sums in our DFT code (97 atoms): 386 s on 16 vCPUs (AMD EPYC)."]}